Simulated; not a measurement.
{"formula": "ZrCrGe", "space_group": "Pnma", "property": "magnetic ground state among collinear orders", "method": {"name": "r²SCAN", "program": "dft", "known_error": "On metals of V to Ni other than oxides and halides in our tests, it told rightly whether a magnet has a net moment or is an antiferromagnet in 82 of 96, made strong magnets' net moments 14% too large on average, and gave moments to 13 of 22 that have no magnetic order. Its competing phases and elements may have used any of our builds. Put on one zero, their energies agreed within 0.13 meV per atom in nine of ten, but about one magnetic run in fifty ended in another state."}, "notes": ["The moments are spins alone, and a site's is that within a sphere whose radius is about 0.4 of its atom's shortest bond.", "r²SCAN puts the magnetic metals Cr, Fe and Co too low in energy beside many of their compounds, so one that has been made can seem unstable, most of all where that element is among its competing phases.", "Plain r²SCAN's moments in the antiferromagnetic metals that we tested were about right where the measured ones are large, but 1 to 2 μB too high where those are about 2 μB or less. Plain r²SCAN also gives moments, small or large, to many metals that have no magnetic order.", "r²SCAN's large moments on Cr made several metals' volumes over 5% too large in our tests."], "caution": "Some of these results are doubtful; see the notes after them.", "structure": {"cell": {"a": 6.789, "b": 3.791, "c": 8.035}, "sites": [["Zr", "4c", 0.0346, 0.25, 0.1706], ["Cr", "4c", 0.1296, 0.25, 0.5575], ["Ge", "4c", 0.2591, 0.25, 0.8627]], "relaxed_in": "r²SCAN", "starting_structure": "a calculated one from the Alexandria database"}, "values": {"magnetic_order": "antiferromagnetic", "kind_of_order_is_decided_in_this_method": true, "net_moment_μB_per_formula_unit": 0.0, "site_moments_μB": {"Zr": [0.18, -0.18], "Cr": [2.97, -2.97]}, "list_of_orders": [{"order": "the ground state's order (spins opposed in all of the Cr–Cr pairs at 2.91 Å, none at 4.51 Å and none at 6.03 Å)", "energy_meV_per_magnetic_atom": -167}, {"order": "spins opposed in all of the Cr–Cr pairs at 2.91 Å, half at 4.51 Å and half at 6.03 Å", "energy_meV_per_magnetic_atom": -140}, {"order": "spins opposed in all of the Cr–Cr pairs at 2.91 Å, all at 4.51 Å and all at 6.03 Å", "energy_meV_per_magnetic_atom": -100}, {"order": "spins opposed in half of the Cr–Cr pairs at 2.91 Å, all at 4.51 Å and none at 6.03 Å", "energy_meV_per_magnetic_atom": -82}, {"order": "parallel spins", "energy_meV_per_magnetic_atom": 0}]}, "ground_state": {"method": "r²SCAN", "program": "dft", "energy_above_hull_meV_per_atom": 22}, "notes_on_the_results": {"notes": ["By their coarse meshes of k-points, the list's energies can be several meV off.", "The crystal lies 22 meV per atom above another structure of this formula, one built by analogy with a form of ZrVGe, in space group I4/mmm.", "Spins are opposed in all of the Cr–Cr pairs at 2.75 Å and in none at 3.79 Å. The spins form alternating (010) layers, 1.9 Å apart.", "This is the lowest state found from 12 collinear starts. The list's distances and energies, per Cr, are from rougher runs with fewer k-points, on the structure relaxed from parallel spins. With the two compared states relaxed and with the full k-points, this state lies 210 meV per Cr below parallel spins. The list leaves out further states, from −64 up."]}}